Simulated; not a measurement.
{"formula": "NaLiTcF6", "space_group": "P-31c", "property": "orbital make-up of the electronic states", "method": {"name": "r²SCAN, with Löwdin's projections of the states", "program": "our DFT code", "known_error": "In our tests on 61 crystals, our DFT code and VASP agreed within 0.05 eV on a centre and 1 point on a share nine times in ten, but another choice of orbitals often changes a share by 10 to 60% of itself, and typically moves a centre by 0.1 eV, or by 0.3 for an early metal's d and 0.7 for a metal's p."}, "notes": ["Our DFT code projects the states on free atoms' orbitals, made orthogonal by Löwdin's method, and our own script averages over energy, so counts and shares are approximate.", "A shell's centre is the mean energy of the middle 80% of its filled states, over all its element's atoms, and its marks are the means around their 10% and 90% points. Its count includes its share of the bonds, so a formally empty shell has one too.", "What a shell has below the lowest energy that is counted, as in the 2s bands of N, O and F, is left out, so its count can be short.", "Energies are from the valence-band top, and states are counted down to −12 eV. A shell may have gaps between its marks, so its centre is a mean and needn't be a level. Weight in a distant band can pull a mark far out, and the centre too.", "The shares of the highest filled and the lowest empty state are means over any states that are degenerate with them. Those within 0.3 eV can differ, since a flatter band nearby can outweigh that state.", "The rest of the states lies in shells that aren't named, such as most elements' outer s, or in no orbital, as between the atoms. Most metals' empty p shells aren't projected on, so their neighbours' counts and shares take in part of that weight.", "The remaining notes are on the crystal's structure and ground state.", "r²SCAN can choose the wrong magnetic order, or give one to a crystal that really has none."], "caution": "The crystal's structure or ground state is in some doubt; see the notes after the results.", "values": {"filled_shells": {"Tc 4d": {"electrons_per_atom": 4.5, "centre_eV": -3.25, "lower_mark_eV": -6.2, "upper_mark_eV": -0.1}, "F 2p": {"electrons_per_atom": 5.6, "centre_eV": -4.04, "lower_mark_eV": -5.8, "upper_mark_eV": -2.9}}, "shares_within_0.3_eV_of_the_valence_band_top_percent": {"Tc 4d": 65, "F 2p": 33, "the rest": 2}, "shares_within_0.3_eV_of_the_conduction_band_bottom_percent": {"Tc 4d": 82, "F 2p": 17, "the rest": 1}, "shares_of_the_highest_filled_state_percent": {"Tc 4d": 63, "F 2p": 36, "the rest": 1}, "shares_of_the_lowest_empty_state_percent": {"Tc 4d": 83, "F 2p": 15, "the rest": 2}, "other_spins_edge_below_the_valence_band_top_eV": 2.76, "other_spins_edge_above_the_conduction_band_bottom_eV": 1.39, "top_and_bottom_have_opposite_spins": true}, "structure": {"cell": {"a": 5.189, "c": 9.749}, "sites": [["Na", "2b", 0, 0, 0], ["Li", "2c", "1/3", "2/3", 0.25], ["Tc", "2d", "2/3", "1/3", 0.25], ["F", "12i", 0.0121, 0.362, 0.6407]], "relaxed_in": "r²SCAN", "starting_structure": "a calculated one from the Alexandria database"}, "ground_state": {"method": "r²SCAN", "program": "our DFT code", "energy_above_hull_meV_per_atom": 8, "magnetic_order": "ferromagnetic", "kind_of_order_is_decided_in_this_method": false}, "notes_on_the_results": {"notes": ["The remaining notes are on the crystal's structure and ground state.", "The magnetic order is undecided, since the lowest states are too close to rank with confidence.", "Without a U, the gap in r²SCAN of a compound with moments on an open d shell can be several times too narrow."]}, "run_times": {"this_property": ["Our DFT code, r²SCAN single point with density of states (18 atoms, 108 k-points, 1,014-point k-mesh for the density of states, spin-polarised): 33 s on 16 vCPUs (Intel Xeon)."]}}